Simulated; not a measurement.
{"formula": "NiSnOS", "space_group": "P-1", "property": "altermagnetism and spin splitting", "method": {"name": "r²SCAN", "program": "dft", "known_error": "Its classing of a given order agreed with a second analysis for all 137 antiferromagnets in our tests, so it is as sure as the calculated order and structure."}, "notes": ["These values belong to the calculated collinear order, which may well not be the real one, and another order would have others.", "In the calculated order, spins are opposed in half of the Ni–Ni pairs at 3.40 Å and in all at 4.62 Å. The real crystal's pattern can be another.", "The values leave out spin–orbit coupling.", "The remaining notes are on the crystal's structure and ground state.", "r²SCAN can choose the wrong magnetic order, or give one to a crystal that really has none."], "caution": "The crystal's structure or ground state is in some doubt; see the notes after the results.", "structure": {"cell": {"a": 4.622, "b": 4.905, "c": 6.322, "alpha": 69.49, "beta": 89.71, "gamma": 89.99}, "sites": [["Ni", "2i", 0.2492, 0.2668, 0.4615], ["Sn", "2i", 0.2876, 0.787, 0.9062], ["O", "2i", 0.2675, 0.3668, 0.1292], ["S", "2i", 0.2475, 0.7322, 0.5038]], "relaxed_in": "r²SCAN", "starting_structure": "a calculated one from the Open Quantum Materials Database"}, "values": {"is_altermagnet": false, "largest_spin_moment_within_a_sphere_μB": 1.29}, "ground_state": {"method": "r²SCAN", "program": "dft", "energy_above_hull_meV_per_atom": 248, "magnetic_order": "antiferromagnetic"}, "notes_on_the_results": {"notes": ["It isn't an altermagnet, since a translation takes one spin's atoms to the other's, which makes the two spins' bands the same at every k-point. None of the orders that were searched is one.", "The remaining notes are on the crystal's structure and ground state.", "The crystal's relaxation began in space group P4/nmm with 8 atoms in the primitive cell, and didn't keep that symmetry.", "Against the structure on which the magnetic orders were first compared, the lowest one's relaxation strains the crystal by up to 28.0% and shifts atoms by up to 0.33 Å.", "Without a U, the gap in r²SCAN of a compound with moments on an open d shell can be several times too narrow."]}}